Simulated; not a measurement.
{"formula": "IrPdPt3", "space_group": "P-1", "property": "electric field gradients and quadrupole couplings", "method": {"name": "r²SCAN", "program": "our DFT code", "known_error": "These runs use's own PAW data, which differ from the ground state's."}, "notes": ["The gradients are for atoms at rest. Vzz is the tensor's principal value of largest size. A coupling is the size of eQVzz/h, for the isotope's tabulated quadrupole moment Q (Stone, IAEA, INDC(NDS)-0833, 2021). A site's number counts its element's sites in the structure's order.", "Spin–orbit coupling is left out, which can move the gradients at and beside Ir and Pt. In our tests it moved some heavy elements' by next to nothing, and Bi's in Bi₂Se₃ by over half."], "caution": "Some of these results are doubtful; see the notes after them.", "values": {"sites": {"Ir": {"Vzz_1e21_V_per_m2": 1.85, "asymmetry": 0.98, "isotope": "191Ir", "quadrupole_coupling_size_MHz": 36.5, "highest_NQR_line_MHz": 20.9}, "Pd": {"Vzz_1e21_V_per_m2": 0.93, "asymmetry": 0.82, "isotope": "105Pd", "quadrupole_coupling_size_MHz": 14.9, "highest_NQR_line_MHz": 4.05}, "Pt1": {"Vzz_1e21_V_per_m2": 3.55, "asymmetry": 0.6}, "Pt2": {"Vzz_1e21_V_per_m2": 3.14, "asymmetry": 0.96}, "Pt3": {"Vzz_1e21_V_per_m2": 5.11, "asymmetry": 0.34}}}, "structure": {"cell": {"a": 4.777, "b": 4.803, "c": 7.317, "alpha": 109.18, "beta": 102.49, "gamma": 99.55}, "sites": [["Ir", "2i", 0.1409, 0.2952, 0.045], ["Pd", "2i", 0.3465, 0.6967, 0.4475], ["Pt", "2i", 0.0462, 0.1002, 0.3467], ["Pt", "2i", 0.2552, 0.4967, 0.7518], ["Pt", "2i", 0.4429, 0.8979, 0.1469]], "relaxed_in": "r²SCAN", "starting_structure": "a calculated one from the Alexandria database"}, "ground_state": {"method": "r²SCAN", "program": "our DFT code", "energy_above_hull_meV_per_atom": 49, "magnetic_order": "none"}, "notes_on_the_results": {"notes": ["By Löwdin's projections in our DFT code, Ir's d orbitals hold 7.86 electrons, and dxy + dx²−y² − (dxz + dyz)/2 − dz² is +0.03, with z along the axis of Vzz. These counts move charge from anions to cations, so they compare only between sites with like neighbours, and to about 0.03 electron. A positive imbalance makes Vzz more positive, but uneven p orbitals, which aren't counted, often outweigh it.", "The gradient at Pd, Pt1, Pt2 and Pt3 is what is left of large parts that cancel. In our repeats of gradients over 0.3 × 10²¹ V/m² that passed our other checks, our DFT code's and VASP's sizes differed by over a quarter at 3 of 36 sites of Pd.", "The gradient at Ir is less sure than the known error says.", "At Pd, Pt1, Pt2 and Pt3, a coarser mesh of k-points may change the gradient by up to a quarter, or by 0.04 × 10²¹ V/m² where it is small.", "We haven't compared a gradient at Pt1, Pt2 and Pt3 with measurement, so the known error doesn't cover it.", "Where the asymmetry is near 1, Vzz's sign and axis say little."]}, "run_times": {"this_property": ["Our DFT code, r²SCAN single point with electric field gradients (10 atoms, 3,179 k-points): 2.5 min on 16 vCPUs (Intel Xeon).", "Our DFT code, r²SCAN single point with electric field gradients on a coarser k-mesh as a check (10 atoms, 1,352 k-points): 60 s on 16 vCPUs (Intel Xeon).", "Our DFT code, r²SCAN single point (10 atoms, 624 k-points): 33 s on 16 vCPUs (AMD EPYC).", "Together these used 64 vCPU-minutes."]}}